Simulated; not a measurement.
{"formula": "Mg3Pt2Ga", "space_group": "Fd-3m", "property": "relaxed structure and formation energy", "method": {"name": "r²SCAN", "program": "our DFT code", "known_error": "On alloys and other crystals with few anions or none in our tests, it missed measured formation enthalpies by 0.05 eV per atom and volumes by 1.5% on average. Its competing phases and elements may have used any of our builds. Put on one zero, their energies agreed within 0.13 meV per atom in nine of ten, but about one magnetic run in fifty ended in another state."}, "notes": ["A learned potential took the relaxation's first steps, and DFT finished it. No distortion of lower symmetry was looked for, except any that an order of spins or orbitals brings, so the crystal may be unstable against one.", "The values with spin–orbit coupling rest on a further run, with no atom moved. All the others leave it out. In our tests on six compounds, our DFT code and VASP differed by 0.01 eV per atom on average in the coupling's effect on the formation energy.", "The hull is built from a list of measured and predicted phases of these elements, in the same method. Most of those were relaxed by a learned potential and then loosely by DFT, which in a few left the potential's cell as it was.", "In our tests the cohesive energies of 22 transition metals missed by 0.4 eV per atom on average, and a compound carries its elements' errors in proportion.", "The states at the Fermi level are averaged over about 0.1 eV.", "The formation energy is relative to hcp Mg, fcc Pt and α-Ga.", "Our list of phases has no other structure of this formula, so none was compared."], "structure": {"origin_choice": 2, "cell": {"a": 11.839}, "sites": [["Mg", "48f", 0.4249, 0.125, 0.125], ["Pt", "32e", 0.2175, 0.2175, 0.2175], ["Ga", "16c", 0, 0, 0]], "relaxed_in": "r²SCAN", "before_relaxation": {"source": "a guess, made by putting other elements into another crystal's structure, and relaxing or resizing it with learned potentials", "space_group": "Fd-3m", "origin_choice": 2, "cell": {"a": 11.838}, "sites": [["Mg", "48f", 0.4243, 0.125, 0.125], ["Pt", "32e", 0.2174, 0.2174, 0.2174], ["Ga", "16c", 0, 0, 0]]}}, "values": {"formation_energy_eV_per_atom": -0.768, "energy_above_hull_meV_per_atom": 8, "cohesive_energy_eV_per_atom": 3.99, "band_gap_eV": 0.0, "states_at_fermi_level_per_eV_per_atom": 0.36, "unenhanced_sommerfeld_coefficient_mJ_per_K2_per_mol_of_atoms": 0.84, "density_g_per_cm3": 8.53, "volume_Å3_per_atom": 17.29, "magnetic_order": "none", "formation_energy_with_spin_orbit_eV_per_atom": -0.746, "band_gap_with_spin_orbit_eV": 0.0, "states_at_fermi_level_with_spin_orbit_per_eV_per_atom": 0.33, "dimensions_of_bonding": 3, "is_polar": false, "nearest_neighbours_Å": {"Pt–Ga": 2.63, "Mg–Pt": 2.68}, "neighbours": {"Mg": "4 Pt (2 at 2.68 and 2 at 2.90 Å), 2 Ga at 2.94 Å and 8 Mg (4 at 3.08 and 4 at 3.35 Å)", "Pt": "3 Ga at 2.63 Å, 6 Mg (3 at 2.68 and 3 at 2.90 Å) and 3 Pt at 3.10 Å [icosahedron]", "Ga": "6 Pt at 2.63 Å and 6 Mg at 2.94 Å [icosahedron]"}, "lowest_mixture_of_other_formulas": [{"formula": "Mg2PtGa", "space_group": "P6_3/mmc", "share_of_atoms": 0.667, "formation_energy_eV_per_atom": -0.709, "structure_is_from": "OQMD"}, {"formula": "MgPt", "space_group": "P4/mmm", "share_of_atoms": 0.333, "formation_energy_eV_per_atom": -0.912, "structure_is_by_analogy": true}], "energy_above_that_mixture_meV_per_atom": 8}, "notes_on_the_results": {"notes": ["The relaxed crystal is itself among the listed phases, one built by analogy with a form of Mg₃Pt₂Al.", "No lower state came from starting with parallel or opposed spins."]}, "run_times": {"relaxation_and_ground_state": ["The learned potential PET-MAD, first guess at the structure, which DFT may not use (24 atoms): 15 s on 4 vCPUs (AMD EPYC).", "Our DFT code, r²SCAN single point, 4 runs (24 atoms): from 15 s (5×5×5 k-mesh, light settings) to 75 s (3×3×3 k-mesh, spin-polarised) on 4 vCPUs (Intel Xeon), summing to 2.5 min.", "Our DFT code, r²SCAN single point, 8 runs (spin-polarised, light settings): from 6 s (24 atoms, 5×5×5 k-mesh) to 34 s (48 atoms, 54 k-points) on 16 vCPUs, summing to 2.2 min.", "Our DFT code, r²SCAN relaxation (24 atoms, 5×5×5 k-mesh, 4 steps): 10 s on 16 vCPUs (AMD EPYC).", "Our DFT code, r²SCAN single point with band energies (24 atoms, 5×5×5 k-mesh, bands at 29 k-points): 36 s on 16 vCPUs (Intel Xeon).", "Our DFT code, r²SCAN single point with density of states (24 atoms, 4×4×4 k-mesh, 8×8×8 k-mesh for the density of states): 10 s on 16 vCPUs (Intel Xeon).", "Our DFT code, r²SCAN+SOC single point with density of states (24 atoms, 4×4×4 k-mesh, 8×8×8 k-mesh for the density of states): 24 s on 16 vCPUs (AMD EPYC).", "Together these used 67 vCPU-minutes."]}}